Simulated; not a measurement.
{"formula": "CaNiGe2", "space_group": "Cmcm", "property": "Raman spectrum", "method": {"name": "harmonic modes at Γ, from force constants by perturbation theory in r²SCAN", "program": "The DFT code, with our own scripts for the modes and their symmetries", "known_error": "In our tests on 8 metals, half of 23 measured Raman lines were met within 2.1%, but three were 13 to 15% off."}, "notes": ["Only a few kinds of bond are examined in naming a mode's motion, so it may also stretch others.", "The lines' areas aren't calculated.", "The k-points can move a metal's low modes far: in our tests a denser mesh raised one by half in one metal, and made a large imaginary one real in another."], "caution": "Some of these results are doubtful; see the notes after them.", "values": {"lines_allowed_by_symmetry": 12, "strongest_line_cm-1": null, "strongest_line_percent_of_area": null, "strongest_line_efficiency_1e-9_per_cm_per_sr": null, "total_efficiency_1e-9_per_cm_per_sr": null, "lines": [{"frequency_cm-1": 82, "symmetry": "B1g", "kinetic_energy_and_motion": "Ge 86%"}, {"frequency_cm-1": 100, "symmetry": "B1g", "kinetic_energy_and_motion": "Ni 51%, Ge 49%"}, {"frequency_cm-1": 123, "symmetry": "B3g", "kinetic_energy_and_motion": "Ni 52%, Ge 48%"}, {"frequency_cm-1": 150, "symmetry": "Ag", "kinetic_energy_and_motion": "Ge 95%"}, {"frequency_cm-1": 153, "symmetry": "B3g", "kinetic_energy_and_motion": "Ca 83%, Ge 16%"}, {"frequency_cm-1": 168, "symmetry": "Ag", "kinetic_energy_and_motion": "Ca 92%"}, {"frequency_cm-1": 174, "symmetry": "B1g", "kinetic_energy_and_motion": "Ca 76%, Ge 19%"}, {"frequency_cm-1": 195, "symmetry": "Ag", "kinetic_energy_and_motion": "Ni 63%, Ge 33%"}, {"frequency_cm-1": 229, "symmetry": "B1g", "kinetic_energy_and_motion": "Ge 47%, Ni 42%; stretches Ni–Ge"}, {"frequency_cm-1": 232, "symmetry": "B3g", "kinetic_energy_and_motion": "Ge 86%"}, {"frequency_cm-1": 256, "symmetry": "B3g", "kinetic_energy_and_motion": "Ge 50%, Ni 45%; stretches Ni–Ge"}, {"frequency_cm-1": 276, "symmetry": "Ag", "kinetic_energy_and_motion": "Ge 65%, Ni 34%; stretches Ni–Ge"}], "optical_modes_by_where_symmetry_allows_them": {"Raman": "4Ag + 4B1g + 4B3g", "infrared": "3B1u + 3B2u + 3B3u"}}, "structure": {"cell": {"a": 4.211, "b": 17.066, "c": 4.054}, "sites": [["Ca", "4c", 0, 0.1083, 0.25], ["Ni", "4c", 0, 0.3211, 0.25], ["Ge", "4c", 0, 0.457, 0.25], ["Ge", "4c", 0, 0.7505, 0.25]], "relaxed_in": "r²SCAN", "starting_structure": "a calculated one from the Materials Project"}, "ground_state": {"method": "r²SCAN", "program": "dft", "energy_above_hull_meV_per_atom": 0, "magnetic_order": "none"}, "notes_on_the_results": {"notes": ["In r²SCAN the crystal has no gap, so any laser would be in resonance.", "A separate calculation of its harmonic spectrum, by frozen waves, found no imaginary mode at its own wavevectors.", "The remaining notes are on the crystal's structure and ground state.", "Learned potentials relaxed some other structures of this formula and put them higher, and DFT didn't calculate them, so one may still be lower."]}, "run_times": {"this_property": ["r²SCAN DFPT Γ-point phonons with their ground state (8 atoms, 576 k-points): 16 min on 16 vCPUs (AMD EPYC)."]}}